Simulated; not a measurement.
{"formula": "Si", "crystal": "Si", "space_group": "Fd-3m", "property": "how much a point defect lowers the lattice thermal conductivity", "of": {"defect": "Ti on Si's site", "site": "8a (0.125, 0.125, 0.125)", "charge": 0, "unpaired_electrons": 0, "guest's_distance_from_that_site_in_r²SCAN_Å": 0.0, "masses_amu": {"Ti": 47.9, "Si": 28.1}, "1e20_per_cm3_as_percent_of_the_atoms": 0.2}, "series": ["Defects on Si's site in Si, at a charge of 0, as scatterers of heat", "Ti on Si's site in Si, at each charge, as a scatterer of heat", "Ti on Si's site in different crystals, at a charge of 0, as a scatterer of heat"], "method": {"programs": "VASP 6.6.1 for the forces, phono3py 4.13 for three-phonon scattering and the Boltzmann equation, FourPhonon 1.3 for four-phonon scattering, and our own scripts for the sum over the three lowest branches, isotope scattering (by Tamura's formula), relaxations, force constants and T-matrix", "steps": ["The defect's spin and starting structure were taken from a separate search of ours in VASP, among several structures. By that search's energies in r²SCAN, set against HSE06's band edges, this is its stable charge for Fermi levels from 0 to 1.14 eV above the valence-band top, in a gap of 1.14 eV.", "It was relaxed in r²SCAN in supercells of 64 and 216 sites, and from r²SCAN's structure in HSE06 and in PBEsol in 64, each at that method's own lattice constants. Since one k-point can distort a defect in the small supercell, r²SCAN relaxed it there with 4 symmetric ones, and the force that one alone then leaves was taken out of the other two methods' relaxations. Its distances and stretching constants are given for the large supercell in r²SCAN, and for the small one in the other two.", "In each of those, force constants were calculated for the guest and its first neighbours, and for any far-moved or spin-bearing atoms and their neighbours, by moves of ±0.02 Å, with symmetry used for equivalent atoms. In r²SCAN's small supercell that was done for the nearest 17 atoms, out to about the second neighbours, and every method takes the outer ones' part from there. HSE06 and PBEsol take the change from the small supercell to the large one from r²SCAN. Further out, to about 11 Å, the change in the force constants comes from the defect's strain and the pure crystal's third-order constants.", "Each phonon's rate of scattering is the T-matrix's, which holds to all orders for one defect in an endless crystal (after Mingo and others, 2010). It's averaged over the defect's orientations, multiplied by the concentration, and added to the phonon's other rates. A rate that is given for a frequency is a weighted mean over the phonons within about 12% of it, each scaled to it as the fourth power (or within about 20% and as the square, for the pure crystal's). So near a sharp resonance it can be far from the rate at that very frequency. Mass and bonds interfere, so their separate parts don't add up to the whole. A resonance here is a frequency at which one scattering channel's phase shift rises through an odd multiple of π/2, where that channel scatters as strongly as it can. It may be sharp or very broad, and is counted only if the shift goes on by at least 0.1π before it falls back. The shifts are found with the crystal's spectrum smoothed over about 0.2% of its highest frequency, so a resonance that needs a sharper feature of that spectrum, such as a flat band's edge, isn't counted. In 200 tests on coarser grids of frequencies and wavevectors, 96% gave the same result within 3%. In the others the lowest resonance moved by up to 60%, or was found on only one grid.", "The pure crystal was relaxed in each method, at 0 K and with no thermal expansion. HSE06's was relaxed in r²SCAN with the hybrid's change in the forces and stress added, as found in a supercell of 64 atoms.", "Its harmonic force constants come from moving each atom by ±0.02 Å, in r²SCAN in a supercell of 216 atoms. HSE06's and PBEsol's are those, plus the method's own difference from r²SCAN in 64 atoms. Each supercell has one k-point, away from Γ, and a cutoff of 420 eV.", "Its third- and fourth-order constants were fitted to the forces in small, randomly shaken supercells, in r²SCAN and in PBEsol. HSE06 has no fit of its own. It takes r²SCAN's, with the third order multiplied by 1.02, the ratio of the two methods' cubic forces in one shaken supercell.", "The conductivity is the lattice's alone, with three-phonon, four-phonon and natural isotope scattering, and is a mean over directions unless one is named. Relaxation times were summed over a mesh of 29,791 wavevectors, except in the three lowest branches, which our own script summed over 6,000 distinct ones that crowd towards Γ. There the three- and four-phonon rates are interpolated, with the three-phonon ones near Γ calculated on meshes two and four times as fine. For longer waves than were calculated, both are taken to fall as the square of the frequency. What the full solution of the Boltzmann equation adds to the relaxation times' result was taken from a mesh of 9,261 wavevectors, and the tunnelling between branches was added."], "known_error": "This method missed our pass mark against measurements at 300 K. For 11 impurities that give few free carriers, r²SCAN's added thermal resistivity is typically off by a factor of 1.6, either way, where the mark was 1.5. The worst three are off by 2.5 to 3, and the conductivity itself typically by 22%. Of 21 pairs of their samples that differ clearly, 15 are in the right order. A twelfth impurity gave no result. The change in the force constants is cut off beyond the nearest atoms, in every method alike. Against r²SCAN's own forces for a frozen sound wave, on ten dopants, that put the bonds' part of the scattering off by about 10% in the middle of the acoustic band, and by a typical factor of 1.5 (2.7 at worst) at the lowest frequencies tested, either way. Against published calculations of 12 defects, r²SCAN's added resistivity is within 40% for nine. For three shallow dopants it's about two to four times smaller than theirs, which we haven't explained."}, "results": {"r²SCAN": {"mean_conductivity_at_300_K_W_per_m_K": {"pure": 159, "1e17 per cm³": 158, "1e18 per cm³": 153, "1e19 per cm³": 128, "1e20 per cm³": 70.7, "1e21 per cm³": 23.8}, "defects_per_cm3_that_lower_it_by": {"a tenth": 3.7e+18, "half": 7.2e+19}, "with_1e20_defects_per_cm3": {"fall_at_300_K_percent": 55, "added_thermal_resistivity_at_300_K_m_K_per_kW": 7.8, "conductivity_at_300_K_with_part_of_the_scattering_W_per_m_K": {"the change of mass alone": 132, "the change of the bonds alone": 75.9}, "other_conductivities_W_per_m_K": {"at 200 K": {"pure": 285, "with_defects": 100}, "at 400 K": {"pure": 110, "with_defects": 56.2}, "at 600 K": {"pure": 67.1, "with_defects": 40.1}, "with boundaries that limit free paths to 20 nm, at 300 K": {"pure": 17.9, "with_defects": 12.7}, "with boundaries that limit free paths to 100 nm, at 300 K": {"pure": 46.2, "with_defects": 23.8}, "with boundaries that limit free paths to 1000 nm, at 300 K": {"pure": 95.0, "with_defects": 38.0}}, "below_which_half_of_the_heat_is_carried_by_relaxation_times_at_300_K": {"frequency_THz": {"pure": 3.1}, "free_path_nm": {"pure": 370}}, "mean_scattering_rates_of_phonons_at_300_K_per_ns": {"1 THz": {"by_the_defects": 0.34, "by_their_mass_alone": 0.014, "by_their_bonds_alone": 0.32, "in_the_pure_crystal": 0.95}, "1.5 THz": {"by_the_defects": 2.0, "by_their_mass_alone": 0.077, "by_their_bonds_alone": 1.8, "in_the_pure_crystal": 2.5}, "2 THz": {"by_the_defects": 9.1, "by_their_mass_alone": 0.29, "by_their_bonds_alone": 7.3, "in_the_pure_crystal": 5.5}, "3 THz": {"by_the_defects": 310, "by_their_mass_alone": 3.3, "by_their_bonds_alone": 160, "in_the_pure_crystal": 14}, "4 THz": {"by_the_defects": 210, "by_their_mass_alone": 21, "by_their_bonds_alone": 220, "in_the_pure_crystal": 41}, "6 THz": {"by_the_defects": 120, "by_their_mass_alone": 15, "by_their_bonds_alone": 120, "in_the_pure_crystal": 53}}}, "lowest_resonance": {"frequency_THz": 2.9}, "the_guest's_neighbours": [{"to": "4 Si", "distance_Å": 2.5, "stretching_constant_eV_per_Å2": 7.9}], "Si's_neighbours_in_the_pure_crystal": [{"to": "4 Si", "distance_Å": 2.36, "stretching_constant_eV_per_Å2": 7.8}], "principal_stiffnesses_against_moving_that_atom_alone_eV_per_Å2": {"Ti": [10.9, 10.9, 10.9], "Si in the pure crystal": [13.8, 13.8, 13.8]}}, "HSE06": {"mean_conductivity_at_300_K_W_per_m_K": {"pure": 167, "1e17 per cm³": 167, "1e18 per cm³": 161, "1e19 per cm³": 133, "1e20 per cm³": 73.1, "1e21 per cm³": 24.2}, "defects_per_cm3_that_lower_it_by": {"a tenth": 3.4e+18, "half": 6.9e+19}, "with_1e20_defects_per_cm3": {"fall_at_300_K_percent": 56, "added_thermal_resistivity_at_300_K_m_K_per_kW": 7.7, "conductivity_at_300_K_with_part_of_the_scattering_W_per_m_K": {"the change of mass alone": 139, "the change of the bonds alone": 78.5}, "other_conductivities_W_per_m_K": {"at 200 K": {"pure": 302, "with_defects": 103}, "at 400 K": {"pure": 116, "with_defects": 58.4}, "at 600 K": {"pure": 70.9, "with_defects": 41.9}, "with boundaries that limit free paths to 20 nm, at 300 K": {"pure": 18.1, "with_defects": 12.8}, "with boundaries that limit free paths to 100 nm, at 300 K": {"pure": 46.6, "with_defects": 24.0}, "with boundaries that limit free paths to 1000 nm, at 300 K": {"pure": 97.0, "with_defects": 38.3}}, "below_which_half_of_the_heat_is_carried_by_relaxation_times_at_300_K": {"frequency_THz": {"pure": 3.0}, "free_path_nm": {"pure": 440}}, "mean_scattering_rates_of_phonons_at_300_K_per_ns": {"1 THz": {"by_the_defects": 0.36, "by_their_mass_alone": 0.013, "by_their_bonds_alone": 0.34, "in_the_pure_crystal": 0.88}, "1.5 THz": {"by_the_defects": 2.1, "by_their_mass_alone": 0.075, "by_their_bonds_alone": 2.0, "in_the_pure_crystal": 2.3}, "2 THz": {"by_the_defects": 9.7, "by_their_mass_alone": 0.29, "by_their_bonds_alone": 7.9, "in_the_pure_crystal": 5.0}, "3 THz": {"by_the_defects": 310, "by_their_mass_alone": 3.2, "by_their_bonds_alone": 170, "in_the_pure_crystal": 13}, "4 THz": {"by_the_defects": 210, "by_their_mass_alone": 21, "by_their_bonds_alone": 220, "in_the_pure_crystal": 39}, "6 THz": {"by_the_defects": 120, "by_their_mass_alone": 15, "by_their_bonds_alone": 120, "in_the_pure_crystal": 56}}}, "lowest_resonance": {"frequency_THz": 2.9}, "the_guest's_neighbours": [{"to": "4 Si", "distance_Å": 2.49, "stretching_constant_eV_per_Å2": 8.2}], "Si's_neighbours_in_the_pure_crystal": [{"to": "4 Si", "distance_Å": 2.35, "stretching_constant_eV_per_Å2": 8.1}], "principal_stiffnesses_against_moving_that_atom_alone_eV_per_Å2": {"Ti": [11.1, 11.1, 11.1], "Si in the pure crystal": [14.3, 14.3, 14.3]}}, "PBEsol": {"mean_conductivity_at_300_K_W_per_m_K": {"pure": 127, "1e17 per cm³": 127, "1e18 per cm³": 122, "1e19 per cm³": 98.7, "1e20 per cm³": 53.8, "1e21 per cm³": 18.2}, "defects_per_cm3_that_lower_it_by": {"a tenth": 2.8e+18, "half": 6.2e+19}, "with_1e20_defects_per_cm3": {"fall_at_300_K_percent": 58, "added_thermal_resistivity_at_300_K_m_K_per_kW": 11, "conductivity_at_300_K_with_part_of_the_scattering_W_per_m_K": {"the change of mass alone": 109, "the change of the bonds alone": 57.0}, "other_conductivities_W_per_m_K": {"at 200 K": {"pure": 231, "with_defects": 74.9}, "at 400 K": {"pure": 87.3, "with_defects": 42.8}, "at 600 K": {"pure": 52.9, "with_defects": 30.6}, "with boundaries that limit free paths to 20 nm, at 300 K": {"pure": 15.3, "with_defects": 10.9}, "with boundaries that limit free paths to 100 nm, at 300 K": {"pure": 36.2, "with_defects": 19.2}, "with boundaries that limit free paths to 1000 nm, at 300 K": {"pure": 73.1, "with_defects": 29.2}}, "below_which_half_of_the_heat_is_carried_by_relaxation_times_at_300_K": {"frequency_THz": {"pure": 2.6}, "free_path_nm": {"pure": 540}}, "mean_scattering_rates_of_phonons_at_300_K_per_ns": {"1 THz": {"by_the_defects": 0.71, "by_their_mass_alone": 0.017, "by_their_bonds_alone": 0.67, "in_the_pure_crystal": 1.1}, "1.5 THz": {"by_the_defects": 5.0, "by_their_mass_alone": 0.098, "by_their_bonds_alone": 4.3, "in_the_pure_crystal": 2.8}, "2 THz": {"by_the_defects": 52, "by_their_mass_alone": 0.4, "by_their_bonds_alone": 24, "in_the_pure_crystal": 6.3}, "3 THz": {"by_the_defects": 260, "by_their_mass_alone": 8.0, "by_their_bonds_alone": 280, "in_the_pure_crystal": 21}, "4 THz": {"by_the_defects": 150, "by_their_mass_alone": 23, "by_their_bonds_alone": 150, "in_the_pure_crystal": 66}, "6 THz": {"by_the_defects": 110, "by_their_mass_alone": 14, "by_their_bonds_alone": 110, "in_the_pure_crystal": 84}}}, "lowest_resonance": {"frequency_THz": 2.3}, "the_guest's_neighbours": [{"to": "4 Si", "distance_Å": 2.49, "stretching_constant_eV_per_Å2": 7.7}], "Si's_neighbours_in_the_pure_crystal": [{"to": "4 Si", "distance_Å": 2.35, "stretching_constant_eV_per_Å2": 7.7}], "principal_stiffnesses_against_moving_that_atom_alone_eV_per_Å2": {"Ti": [10.2, 10.2, 10.2], "Si in the pure crystal": [13.1, 13.1, 13.1]}}}, "agreement": "At 300 K, 1e20 of these defects per cm³ lower the mean conductivity by 55% in r²SCAN, 56% in HSE06 and 58% in PBEsol. So the methods roughly agree on the added resistivity, whose largest value is 1.39 times the smallest. Beside that of the Si that it replaces, the guest's mean stiffness is 21% lower in r²SCAN, 22% lower in HSE06 and 23% lower in PBEsol. In every method the change of the bonds alone scatters more than that of mass. The lowest resonance is at 2.9 THz in r²SCAN, 2.9 THz in HSE06 and 2.3 THz in PBEsol.", "structure": {"host": {"cell_in_Å": {"r²SCAN": {"a": 5.44}, "HSE06": {"a": 5.432}, "PBEsol": {"a": 5.436}}, "sites_in_r²SCAN": [["Si", "8a", 0.125, 0.125, 0.125]], "origin_choice": 2, "starting_structure": "a measured one from the Crystallography Open Database"}, "the_guest's_place_in_r²SCAN_as_fractions_of_the_cell": [0.125, 0.125, 0.125], "nearby_atoms_in_r²SCAN_in_Å_from_the_guest_with_x_along_a_and_y_in_the_plane_of_a_and_b": [["Ti", 0.0, 0.0, 0.0], ["Si", 1.44, -1.44, 1.44], ["Si", 1.44, 1.44, -1.44], ["Si", -1.44, 1.44, 1.44], ["Si", -1.44, -1.44, -1.44], ["Si", 0.0, 2.75, 2.75], ["Si", 0.0, -2.75, -2.75], ["Si", -2.75, -2.75, 0.0], ["Si", -2.75, 0.0, 2.75], ["Si", 2.75, 2.75, 0.0], ["Si", 2.75, 0.0, -2.75], ["Si", 0.0, 2.75, -2.75], ["Si", -2.75, 0.0, -2.75], ["Si", -2.75, 2.75, 0.0], ["Si", 0.0, -2.75, 2.75], ["Si", 2.75, -2.75, 0.0], ["Si", 2.75, 0.0, 2.75]]}, "notes": {"on all the methods": ["These values are for this defect alone, spread at random, with no clusters or precipitates. The higher concentrations may be far more than the crystal can dissolve.", "Spin–orbit coupling is left out.", "In r²SCAN, the added resistivity at 1e20 per cm³ changes by 2.4% without the finest mesh of wavevectors, by relaxation times, and by 3.7% if the second neighbours' own force constants come from the strain alone.", "In the small supercell, one k-point leaves a force of up to 0.17 eV/Å in r²SCAN on the structure that was relaxed with several. So the defect feels its periodic images strongly there, and the other methods' differences from r²SCAN are less sure.", "The pure crystal's own force constants and scattering rates were calculated once beforehand, in 83 core-hours, which the runs below leave out."], "on r²SCAN": ["Left free, it lost some of the symmetry of r²SCAN's structure in the small supercell, but gained only 2 meV by that. The single k-point lacks that symmetry too and is the likely cause, so it was relaxed again with the symmetry held, and that is the structure used."], "on HSE06": ["Left free, it lost some of the symmetry of r²SCAN's structure in the small supercell, but gained under 1 meV by that. The single k-point lacks that symmetry too and is the likely cause, so it was relaxed again with the symmetry held, and that is the structure used."], "on PBEsol": ["Left free, it lost some of the symmetry of r²SCAN's structure in the small supercell, but gained only 2 meV by that. The single k-point lacks that symmetry too and is the likely cause, so it was relaxed again with the symmetry held, and that is the structure used."]}, "run_times": ["r²SCAN relaxation in VASP, 3 runs (64 to 216 atoms): 327 to 777 s each on 32 vCPUs (AMD EPYC, Intel Xeon).", "r²SCAN relaxation in VASP (64 atoms): 64 s on 16 vCPUs (AMD EPYC).", "r²SCAN force constants in VASP (64 atoms): 1,086 s on 16 vCPUs (AMD EPYC).", "the change in the force constants, and the supercell's stability, 4 runs: 1 to 2 s each on 4 vCPUs (AMD EPYC).", "r²SCAN force constants in VASP, 2 runs (216 atoms): 1,042 to 1,547 s each on 32 vCPUs (AMD EPYC, Intel Xeon).", "the change in the force constants, matched between the supercells, 3 runs: 1 to 2 s each on 4 vCPUs (Intel Xeon).", "the T-matrix, and the Boltzmann equation in phono3py, 3 runs: 303 to 378 s each on 16 vCPUs (AMD EPYC, Intel Xeon).", "the scattering's phase shifts, for any resonances, 3 runs: 72 to 97 s each on 16 vCPUs (AMD EPYC, Intel Xeon).", "HSE06 relaxation in VASP, 2 runs (64 atoms): 235 to 308 s each on 16 vCPUs (AMD EPYC, Intel Xeon).", "HSE06 force constants in VASP (64 atoms): 1,224 s on 16 vCPUs (AMD EPYC).", "PBEsol relaxation in VASP, 2 runs (64 atoms): 55 to 82 s each on 16 vCPUs (AMD EPYC).", "PBEsol force constants in VASP (64 atoms): 227 s on 16 vCPUs (AMD EPYC)."]}